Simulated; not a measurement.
{"formula": "Y(CO3)2", "space_group": "I-42d", "property": "Bader charges", "method": {"name": "r²SCAN, with Bader's analysis of the density", "program": "our DFT code", "known_error": "In our tests on over 100 crystals, our DFT code's and VASP's mean charges of an element differed by 0.01 e in the median, and by about 0.3 e at most, in perchlorates, where our DFT code's match a calculation with all the electrons."}, "notes": ["Sites are numbered by element in the order of the structure's list, and are given only where an element's atoms differ by 0.05 e or more.", "A Bader charge is not an oxidation state: in a salt it's usually smaller, and in an alloy it also counts how the atoms share the space.", "Our own script averages the atoms' charges, and gives any maximum of the density on a bond between two like atoms of a non-metal or metalloid to those atoms.", "Electrons between the atoms, as in an electride, count as an atom's unless the density has a maximum there.", "The remaining notes are on the crystal's structure and ground state.", "Without a U, r²SCAN can turn an insulating oxide or halide with moments into a metal.", "r²SCAN can give a metal moments that are too large, or that the real one lacks, and can choose the wrong order."], "caution": "The crystal's structure or ground state is in some doubt; see the notes after the results.", "values": {"mean_charges_e": {"Y": 2.41, "C": 2.45, "O": -1.22}, "charges_of_unlike_sites_e": {"O1": -1.28, "O2": -1.19}, "mean_basin_volumes_Å3": {"Y": 12.0, "C": 3.1, "O": 14.3}}, "structure": {"cell": {"a": 7.811, "c": 6.809}, "sites": [["Y", "4a", 0, 0, 0], ["C", "8d", 0.3127, 0.25, 0.125], ["O", "8d", 0.1482, 0.25, 0.125], ["O", "16e", 0.1058, 0.1436, 0.7291]], "relaxed_in": "r²SCAN", "starting_structure": "a calculated one from the Alexandria database"}, "ground_state": {"method": "r²SCAN", "program": "our DFT code", "energy_above_hull_meV_per_atom": 128, "magnetic_order": "ferromagnetic", "kind_of_order_is_decided_in_this_method": false}, "notes_on_the_results": {"notes": ["The remaining notes are on the crystal's structure and ground state.", "The magnetic order is undecided, since a rougher run with opposed spins, which are slight within the atomic spheres, ended near or below parallel spins and wasn't followed up."]}, "run_times": {"this_property": ["Our DFT code, r²SCAN single point with Bader charges (18 atoms, 8×8×8 k-mesh, spin-polarised): 34 s on 16 vCPUs (AMD EPYC)."]}}